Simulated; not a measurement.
{"formula": "PrGdH2Br4", "space_group": "P-6m2", "property": "refractive index and optical absorption", "method": {"name": "r²SCAN+rVV10 by independent particles, moved to HSE06's gap, without excitons, local fields, phonons or spin–orbit coupling", "program": "our DFT code", "known_error": "We have no test on magnets or with 4f electrons held in the core, and in our tests on 54 other crystals with direct gaps over 1.2 eV, it missed the refractive index measured below the gap by 3% on average."}, "notes": ["Spin–orbit coupling, which is left out, may lower the onsets.", "The onsets rest on HSE06's gap, which is too narrow in such halides, and leave out excitons, which lower a real edge and so take back part of that error. In our tests on five, that gap lay from 1.5 eV under the measured edge of absorption to 0.3 above it.", "The remaining notes are on the crystal's structure and ground state.", "Pr is calculated as trivalent, with its 4f electrons held in the core, so their moment and levels are left out. Its PAW file is pslibrary's, regenerated with an added f projector that was set by agreement with VASP.", "The gap in r²SCAN+rVV10 is usually too narrow, but the 4f levels that are left out, above all Pr's and Tb's, can really lie inside a wide gap, and make the real one narrower still.", "r²SCAN+rVV10 can choose the wrong magnetic order, or give one to a crystal that really has none."], "values": {"refractive_index_at_long_wavelengths": 2.02, "electronic_permittivity": 4.09, "refractive_index_at_589_nm": 2.07, "refractive_index_at_589_nm_by_polarisation": {"across c": 2.1, "along c": 2.01}, "birefringence_at_long_wavelengths": 0.077, "birefringence_at_589_nm": 0.088, "abbe_number": 30, "onset_of_direct_absorption_at_1_per_μm_eV": 4.66, "onset_above_band_gap_eV": 0.15, "onset_of_direct_absorption_at_10_per_μm_eV": 5.29, "direct_absorption_at_589_nm_per_μm": 0, "efficiency_of_an_ideal_solar_cell_0.5_μm_thick_by_direct_absorption_percent": 0.0}, "structure": {"cell": {"a": 3.943, "c": 14.003}, "sites": [["Pr", "1a", 0, 0, 0], ["Gd", "1b", 0, 0, 0.5], ["H", "1c", "1/3", "2/3", 0], ["H", "1f", "2/3", "1/3", 0.5], ["Br", "2h", "1/3", "2/3", 0.3649], ["Br", "2i", "2/3", "1/3", 0.1418]], "relaxed_in": "r²SCAN+rVV10", "starting_structure": "a calculated one from the Open Quantum Materials Database"}, "ground_state": {"method": "r²SCAN+rVV10", "program": "our DFT code", "energy_above_hull_meV_per_atom": 6, "magnetic_order_without_the_4f_moments_of_Pr": "antiferromagnetic"}, "notes_on_the_results": {"notes": ["Every transition is moved up by 1.30 eV, which makes the least direct gap 4.57 eV, as in HSE06. The band gap in HSE06 is 4.50 eV, and without phonons nothing is absorbed between the two.", "The transition across r²SCAN+rVV10's least direct gap is forbidden or nearly so: its Kane energy 2|p|²/m is under 0.01 eV. The first transition at that point whose mean Kane energy is 1 eV or more lies 0.73 eV higher.", "The polarisations' onsets lie close together: their spread, from where one reaches 1 per μm to where all do, is 0.05 eV.", "Up to 12 eV, the mean ε₂, smoothed by 0.1 eV, has peaks of 8.0 at 7.7 eV and 8.1 at 8.4 eV.", "In a magnet one shift for all transitions is crude, and those within an ion's own shell, which colour many such crystals, are missing. Local fields would lower the index and the absorption most for light polarised perpendicular to its layers. In our tests on four layered semiconductors, that index less the one within the layers was 0.2 to 0.6 too high, so a large birefringence may be half the real one, and a small one many times too small or of the wrong sign. The 4f electrons of Pr are held in the core, so every transition from or to them is missing, and the real crystal can absorb light below these onsets. r²SCAN+rVV10 misplaces the f levels of Gd, so the transitions from or to them are unreliable."]}, "run_times": {"this_property": ["Our DFT code, HSE06 single point with band energies, 2 runs (32 atoms, 9 k-points, spin-polarised): 19 min (bands at 5 k-points) and 21 min (bands at 1 k-point) on 16 vCPUs (Intel Xeon).", "Our DFT code, r²SCAN+rVV10 single point with independent-particle optics (32 atoms, 144 k-points, 325 bands, k·p interpolation between the k-points, spin-polarised): 13 min on 16 vCPUs (Intel Xeon).", "Our DFT code, r²SCAN+rVV10 single point with independent-particle optics (32 atoms, 144 k-points, 1 k-point for the optics, 130 empty bands, spin-polarised): 4.6 min on 16 vCPUs (Intel Xeon).", "Together these used 15 vCPU-hours."]}}